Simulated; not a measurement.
{"material": "amorphous SiO₂/largely crystalline HfO₂ with an oxide layer of 50% Al and 50% Ti, at 3.6×10¹⁴ cations/cm²", "family": "thinner and thicker dipole layers between amorphous silica and largely crystalline hafnia", "design": {"dopant": "Al", "codopant": "Ti", "share": 50, "cations": 4}, "added_cations_1e14_per_cm2": {"Al": 1.81, "Ti": 1.81}, "method": "Learned potentials made this structure. NEP89 quenched the two films, and PET-MAD relaxed them, and then, with every mass set to 25 u, melted the middle of the stack at 5000 K, held it at 3200 K for 4.5 ps, cooled it to 1400 K in 9 ps and then to 100 K, and relaxed it. r²SCAN at 500 eV (PAW, Γ point, dipole correction) then relaxed it for up to 12 steps, towards 0.12 eV/Å. Atoms tagged 0 stayed where the potentials put them, and those tagged 2 moved as one body. The undoped stacks' and crystalline oxides' values were calculated beforehand in the DFT code, with the same PAW files. A threshold shift is the vacuum step of a blank, which is the same stack with a layer of HfO₂, less this stack's. The blank's layer has as many cations as this one. What HSE06 adds to the blank is taken from a blank with eight. No cell was tested for whether bonds still join the silica to the hafnia.", "check_against_measurements": "At this dose the method failed its check. With La, Al and Y, mean shifts from the blank were 0.165 V off, where predicting no shift gives 0.166, though the three came out in the measured order. From the stack with no layer, which wasn't the check's zero, they were 0.05 V off. The measured values were interpolated or scaled from other doses, and the other elements and quantities are unchecked at this one. Measured with Al alone, in other stacks: +40 mV for each 10¹⁴/cm² (Suarez-Segovia et al., IEEE Electron Device Letters), and +0.12 V for 0.56 nm of its oxide (Zheng et al., IEEE Transactions on Electron Devices, 2022). Measured with Ti alone, in other stacks: about +0.25 V for 1 nm of its oxide (Maeng et al., Applied Physics Letters 96, 082905, 2010).", "limits": "There is no silicon channel, gate metal or fixed charge, and the layer was put at the interface by hand. The potentials have no explicit long-range electrostatics. PET-MAD's energies favour large dipoles more than r²SCAN's do, so it probably exaggerates differences between layers. The slab's free faces can set its gap. The melt's height is fixed by an assumed volume for each oxide, which the added thickness mostly repeats.", "note": "This is one small glass. Its step scatters from glass to glass by 0.6 to 1.2 V, depending on the layer, so only the mean of many is a prediction. A state's shares are as the DFT code divides it among the atoms, and another division would give other shares.", "zero_of_the_shifts": "The blank only adds HfO₂ to HfO₂, which should shift nothing, yet its vacuum step lies 0.21 ± 0.05 V from that of the stack with no layer, for an unknown cause. So the zero of these shifts is unsure by about that much, and those from the blank were mostly more negative than the measured ones.", "threshold_shift_of_all_cells_V": {"mean": 0.027, "standard_error": 0.071, "cells": 127, "mean_from_the_stack_with_no_layer": 0.244}, "r2SCAN": {"vacuum_step_hafnia_less_silica_eV": -2.252, "slab_gap_eV": 3.857, "highest_filled_state_shares": {"O": 0.94, "Si": 0.02, "Hf": 0.02, "Ti": 0.01, "Al": 0.01}, "lowest_empty_state_shares": {"O": 0.23, "Si": 0.01, "Hf": 0.09, "Ti": 0.67, "Al": 0.0}, "threshold_shift_V": 0.465, "largest_force_left_eV_per_angstrom": 0.093, "dopants": {"Al": {"effective_coordination_number": 4.21, "oxygen_bond_angstrom": 1.804, "share_of_its_oxygens_on_Si": 0.44, "share_of_its_oxygens_on_Hf": 0.67}, "Ti": {"effective_coordination_number": 4.15, "oxygen_bond_angstrom": 1.85, "share_of_its_oxygens_on_Si": 0.56, "share_of_its_oxygens_on_Hf": 0.44}}, "Si_O_Si_bridges": 42, "oxygens_on_one_Si": 12, "O_O_bonds": 0}, "structure_from_the_learned_potentials": {"cell_angstrom": [10.5, 10.5, 28.0], "elements": "O O O O O Si Si O Si Si Si Si O O O O O O Si O O O Si O Si Si O Si Si O O O O O O Si O O O O Si O O O O Si Si Si O O O Si Si Si O O O O O O O Si O O O Si O O Si Si O O Hf O O O Hf Hf O O O O Hf O O Hf O O Hf O Hf O O O Hf O O O O O Hf Hf O O O O O O O Hf O O O O O O O Hf Hf Hf Hf O O O O O Hf O O Hf Hf O O Hf Hf O O Hf Hf O Hf Hf O O O O O Ti O O Al O Ti O Al", "tags": "00011101110100101100001110110011101000110001010010101100001001111000111112211211212111211122221112222112222221121112112221112222221211211211122111111111111", "positions_angstrom": [[0.65, 7.372, 8.844], [7.923, 1.244, 9.073], [8.606, 9.774, 6.06], [2.001, 5.207, 13.715], [3.193, 9.823, 10.709], [8.106, 6.351, 10.14], [7.054, 9.508, 6.502], [5.29, 9.834, 12.589], [8.178, 2.813, 9.428], [4.495, 0.096, 11.352], [3.577, 5.791, 7.435], [2.322, 1.193, 12.822], [9.646, 9.429, 8.367], [1.666, 3.479, 5.508], [8.867, 7.787, 10.347], [0.365, 2.667, 7.606], [10.053, 3.611, 12.472], [1.15, 7.789, 12.964], [6.63, 6.561, 7.238], [2.725, 1.775, 7.129], [2.504, 6.864, 6.835], [7.392, 6.573, 8.682], [2.372, 3.844, 14.462], [1.296, 1.022, 11.579], [5.973, 4.448, 11.155], [6.426, 0.661, 8.81], [5.554, 0.455, 10.173], [9.154, 3.345, 13.806], [10.016, 9.482, 6.799], [9.395, 3.806, 5.735], [9.649, 2.857, 10.089], [6.825, 5.864, 11.047], [2.144, 10.387, 13.754], [0.58, 0.2, 6.616], [3.799, 1.37, 12.087], [1.262, 1.297, 7.619], [8.175, 3.65, 8.048], [7.003, 2.709, 5.808], [6.914, 3.372, 10.33], [4.402, 4.475, 10.649], [0.353, 3.848, 6.459], [1.536, 0.612, 9.048], [5.041, 6.431, 7.526], [5.219, 1.342, 14.318], [3.737, 4.37, 6.689], [2.335, 6.705, 13.111], [5.783, 1.675, 6.118], [3.136, 2.977, 6.124], [2.046, 2.604, 13.514], [4.432, 2.27, 5.391], [1.398, 9.065, 16.025], [7.929, 3.869, 6.461], [2.891, 5.157, 10.477], [1.658, 10.402, 10.476], [6.676, 9.743, 8.075], [6.801, 7.912, 6.333], [5.627, 1.62, 7.752], [6.175, 0.134, 5.676], [2.895, 6.361, 11.592], [0.434, 5.36, 7.076], [0.163, 8.031, 6.382], [10.138, 8.437, 9.564], [0.544, 9.251, 10.605], [5.857, 4.028, 12.719], [9.348, 5.32, 10.439], [0.928, 6.899, 7.289], [2.892, 5.455, 8.866], [7.207, 5.324, 6.351], [5.587, 10.297, 14.127], [10.316, 4.074, 10.942], [1.431, 4.36, 10.702], [10.082, 7.572, 14.982], [0.017, 2.568, 16.961], [1.62, 0.23, 20.596], [10.365, 8.335, 22.606], [6.616, 3.561, 15.633], [6.694, 8.518, 16.151], [3.368, 1.646, 21.08], [7.234, 7.147, 14.961], [10.29, 1.293, 18.754], [6.869, 0.276, 22.551], [6.53, 9.613, 17.997], [10.366, 6.895, 21.083], [5.046, 7.256, 16.894], [3.232, 1.503, 18.959], [8.465, 5.424, 18.486], [5.116, 8.009, 20.793], [4.888, 9.356, 15.298], [1.63, 0.032, 18.42], [5.046, 1.842, 17.177], [5.117, 9.482, 22.181], [8.628, 5.481, 20.597], [3.367, 0.277, 22.553], [8.614, 8.007, 20.795], [3.148, 2.79, 17.146], [1.664, 1.286, 16.87], [7.134, 10.144, 14.721], [6.863, 8.335, 22.609], [5.116, 2.761, 20.789], [6.868, 5.526, 22.552], [5.117, 4.232, 22.18], [1.828, 5.504, 18.494], [9.035, 6.17, 16.765], [10.37, 5.526, 22.556], [3.367, 5.527, 22.554], [3.368, 8.337, 22.607], [8.628, 0.229, 20.597], [1.619, 5.479, 20.597], [10.369, 0.275, 22.554], [10.429, 7.769, 16.973], [1.263, 3.622, 18.227], [8.617, 2.758, 20.794], [3.39, 6.744, 19.068], [0.035, 9.282, 18.451], [3.421, 9.582, 17.878], [1.616, 8.008, 20.796], [3.282, 7.336, 14.303], [3.29, 8.113, 16.101], [3.365, 6.897, 21.082], [6.864, 6.896, 21.083], [1.617, 9.482, 22.182], [1.615, 3.681, 15.887], [6.575, 4.399, 18.302], [9.924, 2.468, 14.994], [5.122, 0.234, 20.596], [10.369, 3.085, 22.604], [8.617, 9.481, 22.182], [6.865, 3.086, 22.606], [1.62, 2.758, 20.793], [1.619, 4.231, 22.182], [8.619, 10.376, 18.332], [3.369, 3.086, 22.606], [6.965, 6.777, 18.963], [5.148, 5.921, 18.424], [6.866, 1.648, 21.081], [10.405, 6.436, 18.866], [6.965, 1.396, 18.966], [8.62, 4.231, 22.181], [5.006, 0.276, 18.475], [8.502, 1.154, 16.671], [7.036, 2.705, 17.356], [10.368, 1.645, 21.08], [5.118, 5.482, 20.595], [3.71, 4.507, 17.946], [8.788, 4.814, 14.287], [1.834, 6.754, 16.921], [8.913, 3.579, 17.758], [0.705, 9.15, 14.203], [9.834, 10.26, 14.181], [3.908, 3.603, 15.068], [8.59, 0.868, 14.753], [8.607, 8.864, 16.951], [5.644, 3.092, 14.247], [7.929, 2.219, 13.69], [8.767, 6.363, 14.986]]}, "structure_after_r2SCAN": {"cell_angstrom": [10.5, 10.5, 28.0], "elements": "O O O O O Si Si O Si Si Si Si O O O O O O Si O O O Si O Si Si O Si Si O O O O O O Si O O O O Si O O O O Si Si Si O O O Si Si Si O O O O O O O Si O O O Si O O Si Si O O Hf O O O Hf Hf O O O O Hf O O Hf O O Hf O Hf O O O Hf O O O O O Hf Hf O O O O O O O Hf O O O O O O O Hf Hf Hf Hf O O O O O Hf O O Hf Hf O O Hf Hf O O Hf Hf O Hf Hf O O O O O Ti O O Al O Ti O Al", "tags": "00011101110100101100001110110011101000110001010010101100001001111000111112211211212111211122221112222112222221121112112221112222221211211211122111111111111", "positions_angstrom": [[0.65, 7.372, 8.844], [7.923, 1.244, 9.073], [8.606, 9.774, 6.06], [2.153, 5.443, 13.671], [3.205, 9.87, 10.748], [8.152, 6.387, 10.107], [7.054, 9.508, 6.502], [5.362, 9.944, 12.563], [8.202, 2.813, 9.42], [4.522, 0.159, 11.335], [3.577, 5.791, 7.435], [2.428, 1.377, 12.754], [9.646, 9.429, 8.367], [1.666, 3.479, 5.508], [8.895, 7.818, 10.356], [0.365, 2.667, 7.606], [10.145, 3.732, 12.403], [1.373, 8.036, 12.864], [6.63, 6.561, 7.238], [2.725, 1.775, 7.129], [2.504, 6.864, 6.835], [7.392, 6.573, 8.682], [2.524, 4.047, 14.344], [1.342, 1.091, 11.581], [6.035, 4.513, 11.106], [6.426, 0.661, 8.81], [5.57, 0.468, 10.158], [9.3, 3.531, 13.759], [10.016, 9.482, 6.799], [9.395, 3.806, 5.735], [9.683, 2.881, 10.071], [6.893, 5.913, 11.036], [2.344, 10.624, 13.767], [0.58, 0.2, 6.616], [3.878, 1.501, 11.983], [1.262, 1.297, 7.619], [8.175, 3.65, 8.048], [7.003, 2.709, 5.808], [6.959, 3.396, 10.339], [4.465, 4.525, 10.623], [0.353, 3.848, 6.459], [1.536, 0.612, 9.048], [5.041, 6.431, 7.526], [5.374, 1.514, 14.213], [3.737, 4.37, 6.689], [2.516, 6.912, 13.019], [5.783, 1.675, 6.118], [3.136, 2.977, 6.124], [2.177, 2.835, 13.369], [4.432, 2.27, 5.391], [1.639, 9.295, 15.971], [7.929, 3.869, 6.461], [2.951, 5.204, 10.462], [1.673, 10.442, 10.49], [6.676, 9.743, 8.075], [6.801, 7.912, 6.333], [5.627, 1.62, 7.752], [6.175, 0.134, 5.676], [3.008, 6.469, 11.508], [0.434, 5.36, 7.076], [0.163, 8.031, 6.382], [10.163, 8.461, 9.562], [0.557, 9.293, 10.604], [5.936, 4.176, 12.688], [9.406, 5.359, 10.347], [0.928, 6.899, 7.289], [2.892, 5.455, 8.866], [7.207, 5.324, 6.351], [5.757, 10.475, 14.048], [10.376, 4.13, 10.862], [1.494, 4.417, 10.693], [10.356, 7.776, 14.895], [0.268, 2.791, 16.842], [1.898, 0.475, 20.445], [10.643, 8.58, 22.455], [6.78, 3.852, 15.557], [6.943, 8.719, 16.048], [3.646, 1.891, 20.928], [7.502, 7.405, 14.813], [10.546, 1.526, 18.604], [7.147, 0.522, 22.4], [6.787, 9.835, 17.89], [10.644, 7.14, 20.932], [5.303, 7.452, 16.754], [3.498, 1.73, 18.814], [8.721, 5.64, 18.356], [5.394, 8.254, 20.641], [5.097, 9.561, 15.248], [1.891, 0.243, 18.264], [5.302, 2.065, 17.037], [5.395, 9.728, 22.03], [8.906, 5.726, 20.446], [3.645, 0.522, 22.401], [8.892, 8.252, 20.644], [3.382, 3.016, 16.999], [1.922, 1.507, 16.731], [7.317, 10.338, 14.601], [7.141, 8.58, 22.458], [5.394, 3.006, 20.638], [7.146, 5.771, 22.4], [5.395, 4.477, 22.029], [2.108, 5.718, 18.351], [9.253, 6.422, 16.655], [10.648, 5.771, 22.405], [3.645, 5.773, 22.403], [3.646, 8.582, 22.456], [8.906, 0.474, 20.446], [1.897, 5.725, 20.446], [10.647, 0.52, 22.403], [10.678, 7.99, 16.888], [1.554, 3.83, 18.106], [8.895, 3.003, 20.643], [3.664, 6.974, 18.92], [0.285, 9.51, 18.357], [3.681, 9.797, 17.774], [1.894, 8.253, 20.645], [3.494, 7.548, 14.186], [3.53, 8.313, 15.995], [3.643, 7.142, 20.93], [7.142, 7.142, 20.932], [1.895, 9.727, 22.031], [1.774, 3.905, 15.771], [6.844, 4.617, 18.21], [10.11, 2.636, 14.898], [5.4, 0.479, 20.445], [10.647, 3.33, 22.453], [8.895, 9.726, 22.03], [7.143, 3.332, 22.454], [1.898, 3.003, 20.641], [1.897, 4.476, 22.03], [8.864, 10.601, 18.2], [3.647, 3.331, 22.455], [7.231, 7.015, 18.809], [5.414, 6.134, 18.282], [7.144, 1.893, 20.93], [10.675, 6.664, 18.728], [7.214, 1.634, 18.833], [8.898, 4.477, 22.03], [5.262, 0.51, 18.328], [8.676, 1.36, 16.549], [7.281, 2.943, 17.222], [10.646, 1.89, 20.929], [5.396, 5.727, 20.444], [3.971, 4.748, 17.764], [9.012, 5.014, 14.247], [2.077, 6.955, 16.79], [9.168, 3.812, 17.61], [0.922, 9.362, 14.14], [10.029, 10.45, 14.118], [4.052, 3.766, 14.959], [8.771, 1.055, 14.659], [8.87, 9.107, 16.823], [5.819, 3.26, 14.2], [8.053, 2.428, 13.672], [9.018, 6.595, 14.874]]}, "run_times": ["melt and quench of 2 cells with the learned potential PET-MAD, 64 runs (155 atoms): 1,878 to 4,129 s each on 4 vCPUs (AMD EPYC, Intel Xeon).", "r²SCAN relaxation, 128 runs (155 atoms): 105 to 705 s each on 16 vCPUs (AMD EPYC, Intel Xeon).", "HSE06 single point, 4 runs (155 atoms): 358 to 824 s each on 16 vCPUs (AMD EPYC, Intel Xeon)."]}